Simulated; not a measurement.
{"formula": "KAg2SbS4", "space_group": "I-42m", "property": "an insulator's gap by GW with its levels iterated, and r²SCAN's screening held", "method": {"name": "evGW₀, starting from the crystal as relaxed in r²SCAN+rVV10", "program": "VASP 6.6.1; our DFT code", "as_run": ["evGW₀, by VASP on top of our DFT code's G₀W₀, on the structure that r²SCAN+rVV10 relaxed in our DFT code, without spin–orbit coupling or phonons. The levels in G are iterated, while the orbitals and the screening stay r²SCAN's."], "by_quantity": ["band gap, least direct gap: evGW₀"], "in_general": "The quasiparticle levels are put back into the Green's function until they reproduce themselves, while the orbitals and the screening stay r²SCAN's. That suits s and p semiconductors, and fails where r²SCAN's bands are poor. Spin–orbit coupling and phonons are left out. On nine simple solids it missed measured gaps, with phonons' effect removed, by 0.1 eV on average and 0.4 at worst. Those tests extrapolated the basis, where this calculation takes our DFT code's correction for it, and their errors needn't hold where compact d or f levels form a band edge. Our DFT code calculates the first step and VASP the further cycles. Our own scripts extrapolate the first step in k-points, apply our DFT code's correction for the incomplete basis, add the cycles' change, and interpolate onto denser bands."}, "notes": ["evGW₀, by VASP on top of our DFT code's G₀W₀, on the structure that r²SCAN+rVV10 relaxed in our DFT code, without spin–orbit coupling or phonons. The levels in G are iterated, while the orbitals and the screening stay r²SCAN's."], "caution": "Some of these results are doubtful; see the notes after them.", "values": {"band_gap_by_evGW₀_in_eV": 1.78, "least_direct_gap_by_evGW₀_in_eV": 2.69}, "structure": {"cell": {"a": 6.865, "c": 8.349}, "sites": [["K", "2a", 0, 0, 0], ["Ag", "4d", 0, 0.5, 0.25], ["Sb", "2b", 0, 0, 0.5], ["S", "8i", 0.1996, 0.1996, 0.3409]], "relaxed_in": "r²SCAN+rVV10", "starting_structure": "a measured one from the Crystallography Open Database"}, "notes_on_the_results": {"notes": ["Band gap by evGW₀: 1.78 eV, indirect, from the zone-boundary point k = (0, 0, 1) to Γ. The least direct gap is 2.69 eV, at the zone-boundary point k = (0, 0, 1). Here k is in the reciprocal axes of the conventional cell.", "Between the two edge states r²SCAN gives a gap of 0.62 eV, one step of GW from it gives 1.58 and evGW₀ gives 1.78.", "One step keeps only the share Z of the correction, 0.76 at the top and 0.79 at the bottom.", "Convergence: the first step is our DFT code's, extrapolated in its k-mesh, and with that program's own correction for its incomplete basis, which VASP's cycles lack. What the cycles add to it is VASP's, on 16 k-points with the screening cut off at 100 eV. The numerical error is about ±0.27 eV, its largest part from the first step. That error's share from the basis isn't measured for this crystal, but is taken as 40% of G₀W₀'s correction for it, and at least 0.25 eV, with more for the cycles.", "The compact d levels of Ag converge very slowly with the basis in GW, so where they form a band edge, the gap rests on our DFT code's correction for that basis, and may be off by a few tenths of an eV. Spin–orbit coupling changes r²SCAN's gap by under 0.02 eV, which isn't included."], "on_the_method": {"caveats": ["The compact d levels of Ag converge very slowly with the basis in GW, so where they form a band edge, the gap rests on our DFT code's correction for that basis, and may be off by a few tenths of an eV.", "The numerical error is about ±0.27 eV, its largest part from the first step. That error's share from the basis isn't measured for this crystal, but is taken as 40% of G₀W₀'s correction for it, and at least 0.25 eV, with more for the cycles."], "uncertainty_of_the_calculation": {"band gap": "0.27 eV"}}}, "run_times": {"this_calculation": ["Our DFT code, G₀W₀@r²SCAN quasiparticle energies with their ground state (8 atoms, 32 k-points, 490 bands, 100 eV screening cutoff): 40 s on 4 vCPUs (Intel Xeon).", "Our DFT code, G₀W₀@r²SCAN quasiparticle energies with their ground state (8 atoms, 4×4×4 k-mesh, 490 bands, 100 eV screening cutoff): 16 s on 16 vCPUs (AMD EPYC).", "Our DFT code, G₀W₀@r²SCAN quasiparticle energies without the basis correction, with their ground state (8 atoms, 4×4×4 k-mesh, 490 bands, 100 eV screening cutoff): 51 s on 4 vCPUs (Intel Xeon).", "Our DFT code, G₀W₀@r²SCAN quasiparticle energies with the basis correction, with their ground state (8 atoms, 4×4×4 k-mesh, 292 bands, 100 eV screening cutoff): 53 s on 4 vCPUs (Intel Xeon).", "Our DFT code, r²SCAN+rVV10 single point with band energies (8 atoms, 5×5×5 k-mesh, bands at 8 k-points): 13 s on 4 vCPUs (Intel Xeon).", "Our DFT code, r²SCAN single point, 2 runs (8 atoms): 14 s (75 k-points) and 22 s (192 k-points) on 4 vCPUs (Intel Xeon).", "Our DFT code, r²SCAN single point with band energies, 2 runs (8 atoms, 5×5×5 k-mesh): 11 s (bands at 6 k-points) and 28 s (bands at 66 k-points) on 4 vCPUs (Intel Xeon).", "Our DFT code, r²SCAN+SOC single point with band energies (8 atoms, 72 k-points, with a search for the band edges over many further k-points): 51 s on 16 vCPUs (Intel Xeon)."]}}